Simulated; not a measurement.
{"formula": "Ca2AuSi", "space_group": "P2_1/m", "property": "relaxed structure and formation energy", "method": {"name": "r²SCAN", "program": "our DFT code", "known_error": "On alloys and other crystals with few anions or none in our tests, it missed measured formation enthalpies by 0.05 eV per atom and volumes by 1.5% on average. Its competing phases and elements may have used any of our builds. Put on one zero, their energies agreed within 0.13 meV per atom in nine of ten, but about one magnetic run in fifty ended in another state."}, "notes": ["A learned potential took the relaxation's first steps, and DFT finished it. No distortion of lower symmetry was looked for, except any that an order of spins or orbitals brings, so the crystal may be unstable against one.", "The values with spin–orbit coupling rest on a further run, with no atom moved. All the others leave it out. In our tests on six compounds, our DFT code and VASP differed by 0.01 eV per atom on average in the coupling's effect on the formation energy.", "The hull is built from a list of measured and predicted phases of these elements, in the same method. Most of those were relaxed by a learned potential and then loosely by DFT, which in a few left the potential's cell as it was.", "In our tests the cohesive energies of 22 transition metals missed by 0.4 eV per atom on average, and a compound carries its elements' errors in proportion.", "The states at the Fermi level are averaged over about 0.1 eV.", "A label such as Ca1 counts that element's sites, in the structure's order.", "The formation energy is relative to fcc Ca, fcc Au and diamond Si.", "Our list of phases has no other structure of this formula, so none was compared."], "values": {"formation_energy_eV_per_atom": -0.669, "energy_above_hull_meV_per_atom": 62, "cohesive_energy_eV_per_atom": 3.73, "band_gap_eV": 0.0, "states_at_fermi_level_per_eV_per_atom": 0.49, "unenhanced_sommerfeld_coefficient_mJ_per_K2_per_mol_of_atoms": 1.15, "density_g_per_cm3": 5.07, "volume_Å3_per_atom": 24.97, "magnetic_order": "none", "formation_energy_with_spin_orbit_eV_per_atom": -0.684, "band_gap_with_spin_orbit_eV": 0.0, "states_at_fermi_level_with_spin_orbit_per_eV_per_atom": 0.48, "dimensions_of_bonding": 3, "is_polar": false, "nearest_neighbours_Å": {"Au–Si": 2.57, "Ca–Au": 3.02}, "neighbours": {"Ca1": "3 Au (1 at 3.04 and 2 at 3.18 Å), 4 Si (1 at 3.05, 1 at 3.08 and 2 at 3.20 Å) and 6 Ca (4 at 3.80 and 2 at 3.85 Å)", "Ca2": "4 Au (1 at 3.02, 2 at 3.17 and 1 at 3.21 Å), 3 Si (1 at 3.05 and 2 at 3.21 Å) and 6 Ca (2 at 3.76, 2 at 3.78 and 2 at 3.80 Å)", "Au": "2 Si at 2.57 Å (119° apart) and 7 Ca at 3.02 to 3.21 Å", "Si": "2 Au at 2.57 Å (119° apart) and 7 Ca at 3.05 to 3.21 Å"}, "lowest_mixture_of_other_formulas": [{"formula": "CaSi", "space_group": "Cmcm", "share_of_atoms": 0.5, "formation_energy_eV_per_atom": -0.609, "structure_is_from": "the Materials Project"}, {"formula": "CaAu", "space_group": "P2_1/m", "share_of_atoms": 0.5, "formation_energy_eV_per_atom": -0.853, "structure_is_by_analogy": true}], "energy_above_that_mixture_meV_per_atom": 62}, "structure": {"cell": {"a": 5.732, "b": 4.428, "c": 8.282, "beta": 108.17}, "sites": [["Ca", "2e", 0.2121, 0.25, 0.4223], ["Ca", "2e", 0.7188, 0.25, 0.9331], ["Au", "2e", 0.1669, 0.25, 0.7784], ["Si", "2e", 0.653, 0.25, 0.285]], "relaxed_in": "r²SCAN", "before_relaxation": {"source": "a calculated one from the Alexandria database", "space_group": "P2_1/m", "cell": {"a": 5.772, "b": 4.438, "c": 8.308, "beta": 108.66}, "sites": [["Ca", "2e", 0.2142, 0.25, 0.423], ["Ca", "2e", 0.7174, 0.25, 0.9321], ["Au", "2e", 0.1615, 0.25, 0.7789], ["Si", "2e", 0.6505, 0.25, 0.2856]]}}, "notes_on_the_results": {"notes": ["No moments survive from a start with parallel spins."]}, "run_times": {"relaxation_and_ground_state": ["The learned potential PET-MAD, first guess at the structure, which DFT may not use (8 atoms): 17 s on 4 vCPUs (Intel Xeon).", "Our DFT code, r²SCAN single point, 3 runs (8 atoms): from 10 s (180 k-points, light settings) to 18 s (180 k-points, spin-polarised, light settings) on 4 vCPUs (Intel Xeon), summing to 44 s.", "Our DFT code, r²SCAN single point (8 atoms, 480 k-points): 6 s on 16 vCPUs (AMD EPYC).", "Our DFT code, r²SCAN relaxation (8 atoms, 200 k-points, 5 steps): 12 s on 16 vCPUs (Intel Xeon).", "Our DFT code, r²SCAN single point with band energies (8 atoms, 240 k-points, bands at 324 k-points): 13 s on 16 vCPUs (Intel Xeon).", "Our DFT code, r²SCAN single point with density of states (8 atoms, 96 k-points, 768-point k-mesh for the density of states): 6 s on 16 vCPUs (AMD EPYC).", "Our DFT code, r²SCAN+SOC single point with density of states (8 atoms, 96 k-points, 768-point k-mesh for the density of states): 24 s on 16 vCPUs (AMD EPYC).", "Together these used 20 vCPU-minutes."]}}